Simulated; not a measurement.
{"formula": "PbRuTeO6", "space_group": "P312", "property": "effective masses", "method": {"name": "r²SCAN without spin–orbit coupling or phonons, as the bare bands' conductivity masses, averaged over each edge's carriers at 300 K", "program": "The DFT code and BoltzTraP2 26.3.1"}, "notes": ["A carrier's mass is the harmonic mean over directions.", "The distance to the next band is the least at one k-point, among the states within 0.1 eV of the edge.", "Spin–orbit coupling on its heavy atoms can change the masses markedly.", "The moments are held in their order, which a real crystal may have lost at 300 K. Another order, even of nearly the same energy, can halve or double a heavy mass.", "Values are capped at 50 mₑ. A heavier mass is only rough, and the interpolation's noise can make it far too light.", "The remaining notes are on the crystal's structure and ground state.", "The magnetic orders were compared without spin–orbit coupling, which is strong on Ru, and can change which is lowest.", "r²SCAN can choose the wrong magnetic order, or give one to a crystal that really has none."], "caution": "Some of these results are doubtful; see the notes after them.", "values": {"electron_mass_mₑ": 25, "electron_masses_by_direction_mₑ": {"in the ab plane": 18, "along c": "over 50"}, "electron_density_of_states_mass_mₑ": 15, "effective_density_of_conduction_states_at_300_K_per_cm3": 1.4e+21, "distance_to_the_next_conduction_band_of_its_spin_eV": 0.01, "hole_mass_mₑ": 2.5, "hole_masses_by_direction_mₑ": {"in the ab plane": 1.7, "along c": "over 50"}, "hole_density_of_states_mass_mₑ": 4.9, "effective_density_of_valence_states_at_300_K_per_cm3": 2.7e+20, "distance_to_the_next_valence_band_of_its_spin_eV": 0.61}, "structure": {"cell": {"a": 5.259, "c": 5.36}, "sites": [["Pb", "1a", 0, 0, 0], ["Ru", "1d", "1/3", "2/3", 0.5], ["Te", "1f", "2/3", "1/3", 0.5], ["O", "6l", 0.3845, 0.0059, 0.7039]], "relaxed_in": "r²SCAN", "starting_structure": "a calculated one from the Alexandria database"}, "ground_state": {"method": "r²SCAN", "program": "dft", "energy_above_hull_meV_per_atom": 5, "magnetic_order": "antiferromagnetic"}, "notes_on_the_results": {"notes": ["Electrons: 17.7 mₑ in the ab plane and 110 along c, with a harmonic mean of 24.6. Their density-of-states mass, with all bands and valleys, is 14.5 mₑ. At the edge's own wavevector, the next band of its spin lies 0.29 eV higher. Among the states within 0.1 eV of the edge, that vertical distance falls to about 0.01 eV.", "Holes: 1.66 mₑ in the ab plane and 300 along c, with a harmonic mean of 2.49. Their density-of-states mass, with all bands and valleys, is 4.89 mₑ. At the edge's own wavevector, the next band of its spin lies 0.76 eV lower. Among the states within 0.1 eV of the edge, that vertical distance falls to about 0.61 eV.", "The gap of these bands, 0.53 eV, is well under HSE06's, 1.99, but HSE06 can overstate the gaps of such compounds, so either may be the nearer.", "The real crystal may be a metal, without these band edges.", "The magnetic cell is twice as large as the crystal's primitive cell. That folds the bands, so the next band can be the same one, brought from another wavevector.", "The remaining notes are on the crystal's structure and ground state.", "Without a U, the gap in r²SCAN of a compound with moments on an open d shell can be several times too narrow."], "on_the_method": {"known_error": "We have no test on magnets or on bands as narrow as its electrons', whose masses depend strongly on the functional, and whose real carriers often hop as small polarons."}}, "run_times": {"this_property": ["r²SCAN single point with band energies, 6 runs (18 atoms, 196 k-points, spin-polarised): from 13 s (bands at 7 k-points) to 3.0 min (bands at 320 k-points) on 16 vCPUs (Intel Xeon), summing to 7.2 min.", "BoltzTraP2, band interpolation and Boltzmann transport (18 atoms, 6 bands, 151 irreducible k-points): 5 s on 4 vCPUs (AMD EPYC).", "Together these used 1.9 vCPU-hours."]}}